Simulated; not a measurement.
{"film": "amorphous In–Si oxide (In:Si = 5:1)", "defect": "one added H", "series": "Added H atoms in amorphous In–Si oxide (In:Si = 5:1), from site to site", "method": "Plane-wave PAW DFT in our DFT code, at the one k-point (¼, ¼, ¼) and at the film's own fixed lattice. r²SCAN found the structures, with the middle of a smooth cutoff at 330 eV in the searches and then at 540 eV. HSE06, DD-PBE0 and HISS are single points at those structures, at 510 eV. DD-PBE0 has 1/ε∞ = 0.274 of exact exchange, by the film's calculated ε∞, and HISS is a double range-separated hybrid. An even number of electrons was relaxed without spin, and then tested for a lower magnetic state in r²SCAN, but in the hybrids only at saddles with a narrow gap. \"HSE06, relaxed\" is no single point, but has each structure converged again in HSE06. At each charge DFT relaxed starting structures about the site, and for a full shell that stayed there a learned potential proposed more. The lowest form at the site was taken, which needn't be the lowest in the cell. Where hops were searched, it then settled, step by step, into any lower minimum that it reaches with its electrons kept, either over less than 0.2 eV or, if that minimum is no hop away, by a way no higher than its lowest hop. Values are for the settled form unless they say otherwise. H was searched throughout one sphere, of radius 3.5 Å about an O, so its forms lie at different places. At +1 it's a hydroxyl. At −1 it was searched as H⁻ on metal, and separately as a hydroxyl beside two electrons that metals trap within 4.2 Å of the H, and a level takes the lower of those in each method unless it says otherwise. That second search mostly began by drawing two metals together as the O between them made way, or by making room for a lone pair on any Sn, Sb or Ge. It had no learned potential, hops or settling, so how fast its form arises is unknown, and charge 0 wasn't started from it. A formation energy has the Fermi level at the conduction edge, counts O from ½O₂ and H from ½H₂ at rest, and has Kumagai and Oba's correction for a charge's images. A level (q/q′) is the Fermi level at which those charges tie. Levels are counted from the same method's conduction edge in the perfect cell, with its atoms at rest, so a negative one is in the gap and a positive one in the band. That edge is at Γ, from a 2×2×2 mesh. Electrons that spread over more than a quarter of the atoms are the band's, and give no value. Atoms' shares and charges, lengths and harmonic wavenumbers are r²SCAN's. A free energy adds the ideal gas and three modes for each atom that comes or goes, and no other change in the film's vibrations or edges. To see whether the glass itself had relaxed, each full shell's form was undone, with any missing O put back in the best of up to 25 holes. A form one hop away wasn't, and may include such a gain. It's the end of one of the lowest few hops, and others may end lower. A metal counts as bonded to O and to H within 2.65 and 2.45 Å for In and 2.15 and 1.95 Å for Si. A bond to O is broken or made if it passes that by 0.15 Å on both sides. Coordinates are in Å from the O, the vacant site, the H or the middle of two H.", "film's_making": "The film is modelled by 6 cubic and periodic cells of 155 atoms, with no surface and no hydrogen of their own. They're fully oxidised (In at +3, Si at +4), so no cation dopes them, and they have no carriers. A learned potential cooled each from a melt, at 30 K/ps from 1,900 to 700 K, at no pressure. Its cations began mixed at random, and cells so small can't show whether they would separate. r²SCAN relaxed the cells to zero pressure, though a cube keeps a shear stress, mostly of 1 to 2 GPa, and aged them: it put a vacancy (neutral, and +2) or a proton at each O, or a hydride beside each metal atom, relaxed, undid that and relaxed again, and kept forms that were over 0.04 eV lower with no O–O or metal–metal bond. A wider search can still find lower ones. A sputtered or ALD film isn't made so, and its structure may differ.", "known_errors": "A random sample of defects was repeated, across some tens of amorphous oxides of In or Sn with various other cations. At the same structures, 34 r²SCAN levels differed in VASP by 0.03 eV, and 70 formation energies by 0.05 (root mean squares; 2 and 4% of the gap). From each method's conduction edge, 136 levels lay on average 0.53 eV higher in r²SCAN than in the RPA with G₀W₀'s edge, and 0.38 higher in HSE06 (20 and 14% of G₀W₀'s gap). DD-PBE0's and HISS's differed from the RPA's by 2 and 4% of it (root mean squares), though their gaps are 19 and 23% wider. None of those was a one-electron level, or that of a hydroxyl's own search. At 16 sites in ten oxides with other cations than In, Ga and Zn, about 50% more starts were added to r²SCAN's search for a hydroxyl at −1. Fourteen kept their energy within 0.05 eV. One came out 0.09 eV higher, and one 0.74 lower, which lowers its level by about a third of r²SCAN's gap. The following tests are of the same methods in amorphous In–Ga–Zn oxides. At 34 sites r²SCAN's search was repeated with twice the effort and another seed. Of their 60 forms, 49 kept their energy within 0.05 eV. Seven came out lower, by up to 0.4 eV (about 30% of r²SCAN's gap), and four higher, by up to 0.75. Forms in five compositions were relaxed again in cells eight times as large, in r²SCAN at the lower cutoff and with no new search. Some bare vacancies then gave their electrons to the band, and fell by 0.4 to 1.5 eV (30% of r²SCAN's gap or more), so the small cell can hold forms that a film wouldn't. They were all three neutral ones whose filled level lay within 0.3 eV of the conduction edge, three of 13 from there to 0.7, and seven of nine at +1 within 0.6, but none of 13 deeper forms. With electrons kept at the defect, 39 levels moved by 0.05 eV (root mean square; 4% of that gap), and 81 formation energies by 0.06, but 20 others, in which more than five atoms move over 0.5 Å, by 0.18 (15%). Those tests were made before the hydroxyl was searched at −1. With about twice the starts its energy stayed within 0.05 eV at 17 of 24 sites, fell at six, by up to 0.3 eV (about 25% of r²SCAN's gap), and rose at one, by 0.4. A site then also starts from the whole cell's other minima, which lowered about one in eight, by a median of 0.3 eV and up to 1.2. Others may be missed by as much. In cells eight times as large, 20 forms with two electrons trapped beside one H were relaxed again too. Five of the nine whose filled level lay over r²SCAN's conduction edge or within 0.3 eV of it gave them to the band, but none of 11 deeper ones. With their electrons kept, their levels moved by 0.05 eV (root mean square; 3% of r²SCAN's gap). With the hydroxyl, 13 r²SCAN levels differed in VASP by 0.02 eV (2% of the gap), and 11 lay on average 0.57 eV over the RPA's, HSE06's 0.36 over, DD-PBE0's 0.04 under and HISS's 0.06 over (19, 12, 1 and 2% of G₀W₀'s gap). The correction for images puts its whole charge at the H, which by a model of two point charges lowers its level by about 0.02 eV.", "lab_check": "Nothing that this method gives for defects in this film has been checked against measurements. Against six measured amorphous oxides with Sn or Mg, HSE06's gaps were on average 31% too narrow, and HISS's and DD-PBE0's 12 and 15% off (root mean squares). What follows is of the same method in oxides of In, Ga and Zn alone. We found no measured thermodynamic level or formation energy of this defect in an amorphous film, so those and their trends with composition are unchecked. r²SCAN and HSE06 make H a shallow donor in crystalline ZnO, In₂O₃ and β-Ga₂O₃, as H or muonium is observed to be, while DD-PBE0 and HISS put its (+1/−1) level 0.3 eV under β-Ga₂O₃'s conduction edge. In dense amorphous InGaZnO₄ each method makes the lowest H⁺ stabler than the lowest H⁻ up to the conduction edge, in all eight cells, and in HSE06 no neutral atom was stable at any of 58 sites, as measured carriers and muons imply. A hydroxyl beside two trapped electrons, which was searched after that check, is stabler than the cell's lowest H⁺ at the edge in one of them in DD-PBE0 and HISS, and in none in r²SCAN or HSE06. With no bar set, H⁻'s filled level there (at the 50 or so sites where it stood out from the valence band) was on average 27% shallower in HSE06 than a measured state that grows with H but may be OH's, and 3 to 6% deeper in HISS and DD-PBE0. Five of hydrogen's harmonic wavenumbers in crystalline ZnO and In₂O₃ were 5.3% from measured ones in r²SCAN (root mean square, with the stretches' anharmonicity taken out), which just misses our bar of 5%. HSE06's gap of amorphous InGaZnO₄ is 21% under measured ones, and DD-PBE0's and HISS's are 8 to 9% over.", "cell": {"atoms": "In50 Si10 O95", "side_Å": 12.69, "film's_density_g/cm³": 6.14}, "site": "cell 5, site 101, an O that was chosen at random, apart from its cell's others", "cell's_gap_eV": {"r²SCAN": 1.48, "HSE06": 2.53, "DD-PBE0": 3.47, "HISS": 3.5, "HSE06, relaxed": 2.61}, "calculated_static_permittivity_in_the_correction": 13.7, "charges": [{"charge": "+1", "starting_structures": "60, of which 15 went to another place or bonding", "hydrogen_is": "a hydroxyl", "hydrogen": [{"nearest_O_Å": 1.014, "next_O_Å": 1.59, "between_those_O_Å": 2.59, "nearest_O's_metals": "In at 2.11 Å (5 O), In at 2.26 Å (6 O), In at 2.33 Å (5 O)", "Bader_charge_e": 0.61}], "from_the_chosen_site_Å": 3.16, "film's_change": {"furthest_move": "O by 0.34 Å"}, "atoms_within_3.5_Å_xyz": "H 0.00 0.00 0.00; O 0.10 -0.06 1.01; O 0.18 0.11 -1.58; In 1.54 -1.61 0.93; In -0.87 1.94 -1.39; O -1.28 2.05 0.86; In 0.79 2.04 1.48; O 1.11 2.47 -0.63; In -1.99 0.24 2.00; O 2.71 -0.78 -0.60; In 2.24 0.90 -1.73; O -0.89 -2.89 -0.89; In -0.26 -1.54 -2.74; O -3.19 -0.83 0.69", "H's_wavenumbers_cm⁻¹": [2769, 1284, 1066], "formation_energy_eV": {"r²SCAN": -0.97, "HSE06": -0.83, "DD-PBE0": -0.44, "HISS": -0.45, "HSE06, relaxed": -0.79}, "of_which_the_images'_correction_in_r²SCAN_eV": 0.12}, {"charge": "0", "searched_without": "any start from the hydroxyl beside trapped electrons, which with one electron may be a form too, and the lowest", "starting_structures": "2, of which 1 trapped their charge elsewhere in the film and 1 gave electrons to the conduction band", "no_form": "r²SCAN found none here, and the hybrids weren't tried."}, {"charge": "−1", "searched_as": "H⁻ on metal", "starting_structures": "45, of which 7 went to another place or bonding and 7 gave electrons to the conduction band", "hydrogen_is": "H on metal", "hydrogen": [{"nearest_O_Å": 2.686, "its_metals": "In at 1.81 Å (5 O), In at 1.94 Å (5 O)", "Bader_charge_e": -0.45}], "from_the_chosen_site_Å": 3.0, "film's_change": {"furthest_move": "O by 1.83 Å", "move_over_0.5_Å": "4 O and 1 Si", "bonds_broken": "2 In–O", "bonds_made": "4 In–O"}, "atoms_within_3.5_Å_xyz": "H 0.00 0.00 0.00; In -1.65 0.71 -0.22; In 0.80 -1.46 -0.98; O -0.93 -2.52 -0.14; O 2.64 -0.03 -0.60; O 1.31 2.16 -1.03; O 1.69 -1.97 0.91; O 1.24 1.59 1.95; O -2.38 -0.71 1.41; In 2.46 -0.03 1.53; O -1.30 2.46 0.83; O -2.24 -0.90 -1.73; O 0.58 -0.72 -2.89; Si -1.81 -2.22 1.17; O -1.50 1.93 -2.00; Si 2.63 1.32 -1.48; In 0.69 3.24 0.80", "H's_wavenumbers_cm⁻¹": [1641, 963, 625], "highest_filled_Kohn–Sham_level_with_over_8%_on_H,_where_near_or_over_the_valence_edge_eV": {"HSE06": -2.35, "DD-PBE0": -3.23, "HISS": -3.22, "HSE06, relaxed": -2.36}, "formation_energy_eV": {"r²SCAN": 1.25, "HSE06": 1.2, "DD-PBE0": 0.79, "HISS": 0.8, "HSE06, relaxed": 1.16}, "of_which_the_images'_correction_in_r²SCAN_eV": 0.09, "to_add_for_a_free_energy_eV": {"for its H, against 0.05 bar of H₂": {"100 °C": 0.32}}}, {"charge": "−1", "searched_as": "a hydroxyl beside two trapped electrons", "starting_structures": "90, of which 51 gave electrons to the conduction band, 7 went to another place or bonding and 8 trapped their charge elsewhere in the film", "hydrogen_is": "a hydroxyl", "hydrogen": [{"nearest_O_Å": 0.989, "next_O_Å": 1.75, "between_those_O_Å": 2.72, "nearest_O's_metals": "In at 2.16 Å (6 O), In at 2.24 Å (6 O), In at 2.41 Å (4 O)", "Bader_charge_e": 0.6}], "trapped_electrons": {"of_the_highest_filled_level": "In with 4 O has 18% (and gains 0.49 e), In with 4 O has 17% (and gains 0.53 e)", "closest_of_those_metals": "In–In at 2.88 Å, against 3.23 in the perfect film"}, "from_the_chosen_site_Å": 3.31, "film's_change": {"furthest_move": "O by 1.22 Å", "move_over_0.5_Å": "5 O and 3 In", "bonds_broken": "7 In–O", "bonds_made": "8 In–O"}, "atoms_within_3.5_Å_xyz": "H 0.00 0.00 0.00; O -0.33 0.28 0.89; O 0.19 -0.46 -1.68; O -0.11 -2.52 0.27; In 0.33 1.64 -1.98; In -0.13 -1.46 2.15; In -1.31 -1.91 -1.29; In 0.40 2.19 1.78; In -2.71 0.68 0.98; O 2.90 -0.84 0.18; In 2.21 -1.06 -1.79; O 0.79 2.93 -0.27; O -2.97 -0.86 -0.45; O -1.79 2.02 -1.62; O 2.38 1.44 1.63; O 2.43 1.17 -1.77; O -1.67 2.57 1.40; O -2.26 -0.95 2.35", "H's_wavenumbers_cm⁻¹": [3218, 1095, 910], "trapped_electrons'_Kohn–Sham_level_eV": {"r²SCAN": -0.17, "HSE06": -0.68, "DD-PBE0": -1.49, "HISS": -1.15, "HSE06, relaxed": -0.85}, "formation_energy_eV": {"r²SCAN": 0.62, "HSE06": 0.55, "DD-PBE0": 0.19, "HISS": 0.39, "HSE06, relaxed": 0.48}, "of_which_the_images'_correction_in_r²SCAN_eV": 0.08, "relaxed_at_+1,_in_r²SCAN_at_the_lower_cutoff": {"over_the_form_given_at_+1_eV": 0.52, "film's_furthest_atom_from_its_first_place_Å": 2.23}}], "level_(+1/−1)_from_the_conduction_edge_eV": {"r²SCAN": 0.79, "HSE06": 0.69, "DD-PBE0": 0.32, "HISS": 0.42, "HSE06, relaxed": 0.64}, "that_level_with_each_form_at_−1_eV": {"searched as H⁻ on metal": {"r²SCAN": 1.11, "HSE06": 1.01, "DD-PBE0": 0.61, "HISS": 0.63, "HSE06, relaxed": 0.98}, "searched as a hydroxyl beside two trapped electrons": {"r²SCAN": 0.79, "HSE06": 0.69, "DD-PBE0": 0.32, "HISS": 0.42, "HSE06, relaxed": 0.64}}, "stable_charge_at_the_conduction_edge,_before_any_hop": {"r²SCAN": "+1", "HSE06": "+1", "DD-PBE0": "+1", "HISS": "+1", "HSE06, relaxed": "+1"}, "those_methods_agree_on_it": true, "notes": ["In the second form at −1, in r²SCAN, the highest filled level lies over the conduction edge or within 0.3 eV of it, so in a larger cell the band may take its electrons.", "In the second form at −1, the film doesn't go back once the defect is undone, but in r²SCAN stays 0.61 eV over where it began."], "note_on_the_runs": "A run of rough relaxations has up to four, with the time of all and the steps of the longest.", "run_times": ["rough r²SCAN relaxations of a search, in our DFT code, 58 runs (155 to 156 atoms): 44 to 1,639 s each on 4 vCPUs (AMD EPYC, AMD EPYC 9755, Intel Xeon).", "relaxations with a learned potential, and not DFT, 2 runs (156 atoms): 6 to 8 s each on one shared H100.", "r²SCAN relaxation and single point, in our DFT code, 5 runs (155 to 156 atoms): 224 to 268 s each on 8 vCPUs (AMD EPYC, AMD EPYC 9755).", "single points in HSE06, DD-PBE0, HISS, with the search for lower states, in our DFT code, 4 runs (155 to 156 atoms): 38 to 49 s each on one H100.", "HSE06 relaxation and single point, in our DFT code, 4 runs (155 to 156 atoms): 20 to 30 s each on one H100.", "r²SCAN force constants by finite differences, in our DFT code, 3 runs (156 atoms): 252 to 414 s each on 8 vCPUs (AMD EPYC, AMD EPYC 9755, Intel Xeon).", "the molecule H₂ in each method, in our DFT code (2 atoms): 158 s on 8 vCPUs (AMD EPYC).", "single points in r²SCAN, HSE06, DD-PBE0, HISS, with the search for lower states, in our DFT code (155 atoms): 107 s on one H100.", "single points in HSE06, with the search for lower states, in our DFT code (155 atoms): 32 s on one H100."]}